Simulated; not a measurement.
{"property": "core-level binding energies and their shifts (XPS)", "surface": "hydroxylated α-Al₂O₃(0001), with 15.3 bridging OH per nm²", "species": "SiMe3(OMe) (methoxytrimethylsilane), adsorbed whole. No atom of it is within bonding distance of the surface. It accepts 2 hydrogen bonds.", "structure_from": "r²SCAN+rVV10 in our DFT code relaxed it, after a search with a learned potential. It's the lowest structure found in which the adsorbate stays whole, and its reactions, which may lead lower, weren't searched for. In that functional it lies at -0.74 eV from the clean slab and the free adsorbate.", "series": ["Core levels after adsorption of trimethylsilyl compounds, Me3SiX, on hydroxylated α-Al₂O₃(0001), with 15.3 bridging OH per nm², changing the group X", "Core levels after adsorption of the methoxysilanes on hydroxylated α-Al₂O₃(0001), with 15.3 bridging OH per nm², changing the number of methoxy groups", "Core levels after adsorption of SiMe3(OMe) on hydroxylated crystalline oxides, changing the oxide", "Core levels after adsorption of SiMe3(OMe) on the metals, nitrides and oxides that meet in selective deposition, changing the surface", "Core levels after adsorption of SiMe3(OMe) on α-Al₂O₃(0001), changing how the surface is ended"], "slab": "The slab was cut from the bulk crystal, with 4 Al–O₃–Al layers, of which the lowest is held. Each outer Al was replaced by three H. Its back is bare and relaxed. Here its cell has 49 Al, 85 O, 33 H, Si and 4 C in all, on 1.37 nm², which makes 0.73 of the added species per nm².", "definition": "A binding energy is the energy that takes one electron out of that atom's core shell, with the other electrons relaxed and the nuclei held, as in the main line of an X-ray photoelectron spectrum (XPS). It counts from the clean face's vacuum level, with the substrate's own lines held where they are on the clean face, as spectra are aligned in practice. A measured spectrum counts from the sample's Fermi level, and so lies several eV lower, so it's the distances between the lines here, the substrate's included, that compare with one. A shift is this line less the other, so that a positive one is a higher binding energy. Its initial-state part is the change in the depth of the shell's Kohn–Sham level without a hole, and its final-state part is the rest, which is negative where the hole is better screened. Satellites, multiplets and vibrations are left out.", "method": "Plane-wave PAW DFT in VASP 6.6.1, in r²SCAN, HSE06 and PBEsol, all on that one structure, with a cutoff of 450 eV, real-space projectors, Gaussian smearing of 0.05 eV, the Γ point, and the Coulomb kernel cut off across the vacuum. The PAW files are Al_GW, O, H, Si_GW and C. Each energy is the difference of two self-consistent total energies, with and without the hole (ΔSCF). The hole is spherical and has no spin, and the rest of the core is frozen. The runs have no spin. The electron leaves the slab. Our own classical correction turns the thin slab, with a hole in every cell, into a thick solid with one hole. It treats the hole as a charge in a layered dielectric (after Komsa and Pasquarello, Phys. Rev. Lett. 110, 095505, 2013), whose permittivity is the slab's own answer to a field in r²SCAN. With a hole the bands' fillings are held, with few or no empty bands, so VASP's warnings of too few bands and of their order are expected. The energy is minimised until a step gains under 3 meV, or for at most 16 steps (twice, if those still gain over 30), in PBEsol from the ground state's orbitals, and then in each other functional from the last one's. That aims at the state which grows out of the ground state, though where the hole pulls an empty level down, electrons can drift into it. Charges are Bader's, from critic2, and count the hole's own. They're only a rough guide to a shift, since a hole makes its atom's basin swell, and the border between two atoms of one element moves easily. So a species' gain of Bader electrons overstates what the hole draws from the slab, most of all where its atom is bonded to the surface. A bond here is a distance within about 0.4 Å of the sum of two covalent radii.", "scale": "The calculation gives only differences, so each functional is made to match one measured line of each element, which no shift depends on: Si 2p3/2 at 107.1 eV in SiH4 gas (our estimate from the 107.3 eV that Ozaki et al., 2016 give for Si 2p, which we take for the doublet's centre); O 1s at 539.9 eV in H2O gas (as given by Ozaki et al., 2016); C 1s at 290.84 eV in CH4 gas (as given by Wang and Chong, 2025); Al 2p3/2 at 72.7 eV from the Fermi level in aluminium (as given by Preobrajenski et al., 2021), with HSE06 made to match r²SCAN on AlCl3 gas instead. ", "known_errors": "Our lab check was on OH, water and small molecules on oxides, half of them on TiO₂. r²SCAN missed 14 measured shifts between two lines of one element in one sample by 0.30 eV on average, or 11% of their mean size (HSE06 by 0.31 eV and PBEsol by 0.29 eV), and by 1.1 at most, and had the right sign in 14 of the 14 of 0.2 eV or more. It missed 4 distances between lines of unlike elements by 0.34 eV on average, or 0.16% (HSE06 by 0.26 eV and PBEsol by 0.53 eV), and by 0.5 at most. That met our own marks. It had no case like this one, with such a species on this sort of substrate, so these values' errors may be larger. The scale of Al is set in a metallic crystal, and carries over to other materials less well. On such scales r²SCAN's binding energies of gases were off from measurements by -0.1 to +0.1 eV for Sn, -1.2 to -0.3 eV for Ti, -1.1 to -0.3 eV for Cr, +0.3 to +0.4 eV for Fe and +0.2 to +0.9 eV for Co (at most 0.3%), and no other element was tested. A distance between such a line and another element's has that error too, and shifts between like compounds should be surer. On the molecules by which we chose the PAW files, r²SCAN's shifts differed on average from those of all-electron PySCF, whose whole core relaxes, by 0.18 eV for Si (7%; 6 molecules; 0.11 eV in the final-state part alone), 0.03 eV for O (2%; 8 molecules; 0.05 eV in the final-state part alone), 0.05 eV for C (1%; 10 molecules; 0.03 eV in the final-state part alone) and 0.15 eV for Al (6%; 6 molecules; 0.09 eV in the final-state part alone). In tests on a few insulators and semiconductors, a line moved by 0.03 eV on average and 0.16 at most with the holes twice as far apart, at the same coverage (21 holes, in PBEsol); by 0.03 eV on average and 0.10 at most with a thicker slab (9 holes, in PBEsol); by 0.01 eV on average and 0.08 at most with a finer k-mesh (15 holes, in PBEsol); by 0.03 eV on average and 0.13 at most with a cutoff of 600 eV and exact projectors (9 holes, in r²SCAN). Between our thin slabs of one compound, the distance of the substrate's own lines from each other varies by up to about 0.4 eV (0.7 in SrTiO₃). No shift of a surface species from a free molecule was checked against measurements, and such a one also has the error of the face's vacuum level. The lines are for this coverage, and include the field of the species in the other cells. In three PBEsol tests outside metals, a quarter of the coverage moved a line by 0.14 to 0.37 eV, or 14 to 27% of the species' change to the vacuum level. A line also depends on its structure: bonds 0.02 Å shorter moved one molecule's Hf 4f by 0.22 eV.", "substrate": {"about": "Its own lines are of a hole on one atom near the clean slab's middle, which is only 4 Å under its outermost atoms, moved by their initial-state shifts to the mean of that element's atoms there.", "binding_energy_eV": {"Al 2p3/2": {"r²SCAN": 77.52, "HSE06": 77.42, "PBEsol": 77.28}, "O 1s": {"r²SCAN": 534.24, "HSE06": 534.16, "PBEsol": 534.34}}, "standard_deviation_of_those_atoms'_levels_in_r²SCAN_eV": {"Al": 0.13, "O": 0.04}, "electronic_permittivity_in_the_slab's_middle_in_r²SCAN": 3.2, "change_of_the_vacuum_level_from_the_clean_face's_in_r²SCAN_eV": -0.21}, "lines": [{"line": "Si 2p3/2", "atom": "Si1", "which_is": "Si in SiMe3(OMe) (which has no bond to the surface), bonded to O and 3 C", "atoms_like_it_with_itself": 1, "bond_lengths_ang": {"O": [1.67], "C": [1.86, 1.86, 1.87]}, "height_over_the_clean_face's_outermost_heavy_atom_ang": 3.6, "binding_energy_eV": {"r²SCAN": 105.77, "HSE06": 105.79, "PBEsol": 105.72}, "shifts": [{"from": "free SiMe3(OMe)'s Si bonded to O and 3 C", "eV": {"r²SCAN": -0.55, "HSE06": -0.55, "PBEsol": -0.58}, "initial-state_part_in_r²SCAN_eV": 0.22, "final-state_part_in_r²SCAN_eV": -0.77}], "in_r²SCAN": {"bader_charge_without_and_with_the_hole_e": [2.91, 2.21], "species'_gain_of_bader_electrons_with_the_hole": 0.06, "correction_for_the_hole's_images_already_included_eV": 2.74}}, {"line": "O 1s", "atom": "O2", "which_is": "O in SiMe3(OMe) (which has no bond to the surface), bonded to C and Si", "atoms_like_it_with_itself": 1, "bond_lengths_ang": {"C": [1.43], "Si": [1.67]}, "hydrogen_bonds": ["accepted from O, 2.21 Å from the H", "accepted from O, 1.95 Å from the H"], "height_over_the_clean_face's_outermost_heavy_atom_ang": 2.6, "binding_energy_eV": {"r²SCAN": 537.01, "HSE06": 536.96, "PBEsol": 537.08}, "shifts": [{"from": "the substrate's own line", "eV": {"r²SCAN": 2.77, "HSE06": 2.81, "PBEsol": 2.74}, "initial-state_part_in_r²SCAN_eV": 2.16, "final-state_part_in_r²SCAN_eV": 0.61}, {"from": "free SiMe3(OMe)'s O bonded to C and Si", "eV": {"r²SCAN": -0.57, "HSE06": -0.59, "PBEsol": -0.59}, "initial-state_part_in_r²SCAN_eV": 0.43, "final-state_part_in_r²SCAN_eV": -1.0}], "in_r²SCAN": {"bader_charge_without_and_with_the_hole_e": [-1.39, -0.79], "species'_gain_of_bader_electrons_with_the_hole": 0.07, "correction_for_the_hole's_images_already_included_eV": 2.65}}, {"line": "C 1s", "atom": "C3", "which_is": "C in SiMe3(OMe) (which has no bond to the surface), bonded to 3 H and O", "atoms_like_it_with_itself": 1, "bond_lengths_ang": {"H": [1.09, 1.09, 1.1], "O": [1.43]}, "height_over_the_clean_face's_outermost_heavy_atom_ang": 2.9, "binding_energy_eV": {"r²SCAN": 291.17, "HSE06": 291.19, "PBEsol": 291.07}, "shifts": [{"from": "free SiMe3(OMe)'s C bonded to 3 H and O", "eV": {"r²SCAN": -0.96, "HSE06": -0.96, "PBEsol": -1.0}, "initial-state_part_in_r²SCAN_eV": -0.04, "final-state_part_in_r²SCAN_eV": -0.92}], "in_r²SCAN": {"bader_charge_without_and_with_the_hole_e": [0.49, -0.58], "species'_gain_of_bader_electrons_with_the_hole": 0.07, "correction_for_the_hole's_images_already_included_eV": 2.65}}, {"line": "C 1s", "atom": "C4", "which_is": "C in SiMe3(OMe) (which has no bond to the surface), bonded to 3 H and Si", "atoms_like_it_with_itself": 3, "bond_lengths_ang": {"H": [1.09, 1.09, 1.09], "Si": [1.86]}, "height_over_the_clean_face's_outermost_heavy_atom_ang": 3.1, "binding_energy_eV": {"r²SCAN": 289.01, "HSE06": 289.03, "PBEsol": 289.03}, "shifts": [{"from": "free SiMe3(OMe)'s C bonded to 3 H and Si", "eV": {"r²SCAN": -0.8, "HSE06": -0.8, "PBEsol": -0.83}, "initial-state_part_in_r²SCAN_eV": 0.04, "final-state_part_in_r²SCAN_eV": -0.84}], "in_r²SCAN": {"bader_charge_without_and_with_the_hole_e": [-0.77, -1.42], "species'_gain_of_bader_electrons_with_the_hole": 0.06, "range_of_the_like_atoms'_initial-state_shifts_from_this_one_eV": [0.0, 0.19], "correction_for_the_hole's_images_already_included_eV": 2.67}}], "agreement_of_the_functionals": {"shifts_whose_sign_they_agree_on": 5, "shifts_whose_sign_they_disagree_on": 0, "their_mean_span": "0.04 eV, or 3% of the shifts' mean size"}, "clean_face's_top_atoms'_binding_energies_in_r²SCAN_eV": ["O bonded to H and 2 Al, 0.0 Å deep: 535.89", "O bonded to 4 Al, 2.2 Å deep: 534.48"], "structure": {"about": "In Å, with z along the outward normal. The atoms with lines are numbered, and the rest of the species and the slab's nearest atoms follow.", "cell_ang": [[12.576, 0.0, 0.0], [-6.288, 10.891, 0.0], [0.0, 0.0, 23.0]], "atoms": ["Si1 0.00 0.00 0.00", "O2 1.24 -0.55 -0.97", "C3 1.96 -1.75 -0.67", "C4 -0.21 1.78 -0.47", "C 0.49 -0.20 1.79", "H -0.27 0.24 2.44", "H 1.44 0.29 2.00", "H 0.58 -1.26 2.07", "H -0.43 1.83 -1.54", "H -1.04 2.25 0.07", "H 0.69 2.36 -0.27", "C -1.55 -0.96 -0.37", "H -2.36 -0.69 0.31", "H -1.39 -2.04 -0.27", "H -1.87 -0.75 -1.40", "H 2.50 -1.64 0.28", "H 2.66 -1.91 -1.48", "H 1.28 -2.61 -0.60", "H 0.72 -1.15 -2.75", "H -0.16 3.50 -2.76", "H -1.66 -2.46 -2.80", "H 1.77 0.67 -2.74", "H -0.58 1.10 -3.61", "O 3.15 -1.06 -3.61", "H -2.56 2.23 -2.79", "H 2.85 -4.03 -2.80", "O -0.31 3.18 -3.65", "H -3.76 0.37 -2.75", "O -1.34 0.50 -3.60", "O -2.07 -2.16 -3.61", "O 2.43 -3.71 -3.61", "H 3.89 -0.43 -3.58", "O 0.59 -1.49 -3.64", "O 1.51 0.96 -3.62", "H 5.27 -2.80 -2.75", "O -3.90 0.06 -3.65", "Al 3.55 -2.58 -4.51", "Al -0.94 -1.03 -4.51", "H 0.30 -3.54 -3.57", "O -2.97 2.51 -3.61", "H -4.19 -2.00 -3.57", "O 5.09 -3.06 -3.66"]}, "run_times": ["the ground state of a slab in VASP, in PBEsol and then r²SCAN and then HSE06, with its answer to a field (172 atoms): 1,386 s on 16 vCPUs (Intel Xeon).", "a core hole of a slab in VASP, in PBEsol and then r²SCAN and then HSE06, 4 runs (172 atoms): 960 to 1,137 s each on 16 vCPUs (AMD EPYC, Intel Xeon)."]}